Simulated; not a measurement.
{"step": "Hf–O + H₂ → Hf–H + H–O", "site": "one of the stack's own Hf–O bonds", "place": "1.8 Å into the amorphous HfO₂ from interface 1, the upper (110) face of GaAs under HfO₂", "stack": "HfO₂ on GaAs(110)", "model": "The clean cell has 217 atoms and is 11.3 × 12.0 Å in the plane. It repeats 16 Å of GaAs and 11 Å of amorphous HfO₂, with no vacuum. The cell is a periodic stack of 16 Å of GaAs(110), at its own r²SCAN lattice in the plane, and 11 Å of amorphous HfO₂, of about 9.7 g/cm³. The channel's two faces have 10 As–Hf, 10 Ga–O, 2 Ga–H and 2 As–H bonds. The film has just enough oxygen to close every shell. The learned potentials NEP89 and PET-MAD melted the film and cooled it over about 160 ps, with restraints that kept the faces' chosen bonds, the layers and a small dipole, and kept it from crystallising. It was chosen from several such quenches for a clean gap and a weak field in the channel, in r²SCAN. r²SCAN made and undid 12 defects in it, to let it settle, and relaxed its atoms and its period. A real interface has many local structures, and this is only one model. Its faces' As was allowed to bond to the film's metal but not to O, which sets a large dipole. One As atom there is threefold. In HSE06 the film's bands, and probably its defects' levels with them, lie 1.1 eV lower against the channel than on a cation-terminated (001) face, and the barrier for electrons is 1.0 eV in place of 2.1.", "method": "Plane-wave PAW DFT in our DFT code, with waves that fade out about a cutoff of 510 eV and end at 561, the one k-point (¼, ¼, ¼) and 0.01 eV of Gaussian smearing. A model of springs sketched routes for this step, with its possible partners and the sides from which they meet. A learned potential followed those, and proposed 2 routes. The meta-GGA r²SCAN took a single point at each one's top, and relaxed the ends of each, with all atoms free in a fixed lattice. It ran a climbing-image nudged elastic band of five inner images on 1 of them. The screened hybrid HSE06 then relaxed that route's ends and band again. The values in the double range-separated hybrid HISS are single points on HSE06's structures. The values in r²SCAN+rVV10 and the GGA RPBE are single points on r²SCAN's structures. The periodic images of each stage's fitted dipole are removed by this study's own model of layered dielectrics. Every functional's start, top and end were solved with a search for lower electronic states. This is one step at one site of one model, and another mechanism can be lower. The energies have no vibrations, tunnelling or temperature.", "known_errors": "Against 10 measured activation energies of H₂'s reaction with dangling bonds and of the H's loss, with zero-point terms, HSE06 was 0.35 eV off on average (16% of their size). That missed our marks, but beat predicting no change between like cases. The others' mean misses were: HISS 0.36 eV (17%), r²SCAN 0.39 eV (18%). At the Si and Ge of a channel, its barriers counted from H₂ in the gas were on average 0.33 eV too low (21%), and its energies to free an H atom 0.48 eV too high (18%). Some of the measured barriers count from H₂ dissolved in the oxide, which could move that first error by 0.1 eV (6%) either way. Those are all in Si, SiGe, SiC or SiO₂, and no other material's, passivant's or step's energy was checked. In 162 cases drawn at random, a wider search from another seed found a top over 0.1 eV lower in r²SCAN for 11, by up to 1.05 eV (65% of its barrier). In 124 cases, VASP's r²SCAN barrier on the same structures differed by 0.01 eV on average (0.9%).", "notes": ["In r²SCAN another route's start, with the reactants placed otherwise, lies 0.08 eV under this one's, so the barrier from there is that much higher.", "In r²SCAN another route's end, with the products placed otherwise, lies 0.30 eV under this one's, so the barrier from there is that much higher."], "conventions": "The reaction energy is the end's less the start's. Each is this route's own local minimum, with the reactants or the products side by side, and their lowest form can lie well under it. Atoms keep their numbers in the clean stack, but for added ones and the site's own H, which follow those, and z runs across the layers. Each near atom is given in one periodic image, so a bond may cross the cell's edge. An IAO charge is an atom's charge in our DFT code's intrinsic atomic orbitals.", "bonds_in_HSE06": {"broken": ["Hf141–H219", "H218–H219"], "formed": ["O116–Hf195", "O143–Hf179", "O159–H219", "Hf162–H218", "Hf174–H218"]}, "barrier_eV": {"HSE06": 1.03, "HISS": 1.13, "r²SCAN": 1.03, "r²SCAN+rVV10": 1.0, "RPBE": 1.01}, "reverse_barrier_eV": {"HSE06": 0.34, "HISS": 0.41, "r²SCAN": 0.28, "r²SCAN+rVV10": 0.28, "RPBE": 0.23}, "reaction_energy_eV": {"HSE06": 0.69, "HISS": 0.71, "r²SCAN": 0.75, "r²SCAN+rVV10": 0.72, "RPBE": 0.77}, "eV over the neutral site alone and H₂ in the gas": {"start": {"HSE06": 0.61, "HISS": 0.55, "r²SCAN": 0.51, "r²SCAN+rVV10": 0.39, "RPBE": 0.94}, "top": {"HSE06": 1.64, "HISS": 1.67, "r²SCAN": 1.54, "r²SCAN+rVV10": 1.39, "RPBE": 1.94}, "end": {"HSE06": 1.3, "HISS": 1.26, "r²SCAN": 1.26, "r²SCAN+rVV10": 1.11, "RPBE": 1.71}}, "agreement_of_the_functionals": {"spread_of_the_barrier": "0.13 eV, or 13% of HSE06's barrier", "all_give_the_reaction_energy_one_sign": true}, "paths": {"HSE06": {"distance_along_it_angstrom": [0.0, 0.69, 1.39, 2.08, 2.8, 3.42, 3.97], "uncorrected_energy_eV": [0.0, 0.09, 0.21, 0.36, 1.03, 0.74, 0.68], "lengths_angstrom": {"O116–Hf195": [2.97, 2.95, 2.93, 2.91, 2.9, 2.86, 2.66], "Hf141–H219": [2.29, 2.59, 3.07, 3.36, 3.61, 3.65, 3.53], "O143–Hf179": [3.62, 3.43, 3.3, 3.06, 2.62, 2.3, 2.2], "O159–Hf162": [2.24, 2.26, 2.3, 2.41, 2.45, 2.45, 2.41], "O159–H219": [2.5, 2.42, 2.18, 1.86, 1.18, 0.98, 0.98], "Hf162–H218": [2.74, 2.55, 2.39, 2.33, 2.11, 2.01, 1.99], "Hf174–H218": [3.18, 2.99, 2.68, 2.48, 2.39, 2.06, 2.01], "H218–H219": [0.75, 0.75, 0.74, 0.75, 1.06, 1.67, 1.95]}}, "r²SCAN": {"distance_along_it_angstrom": [0.0, 0.65, 1.4, 2.13, 2.83, 3.43, 3.92], "uncorrected_energy_eV": [0.0, 0.08, 0.21, 0.39, 1.03, 0.8, 0.75], "lengths_angstrom": {"O116–Hf195": [2.95, 2.92, 2.9, 2.87, 2.85, 2.8, 2.61], "Hf141–H219": [2.29, 2.56, 3.08, 3.34, 3.57, 3.61, 3.51], "O143–Hf179": [3.61, 3.44, 3.28, 2.97, 2.55, 2.28, 2.2], "O159–Hf162": [2.25, 2.26, 2.3, 2.43, 2.45, 2.44, 2.4], "O159–H219": [2.49, 2.42, 2.17, 1.87, 1.17, 0.99, 0.98], "Hf162–H218": [2.73, 2.56, 2.4, 2.29, 2.1, 2.01, 1.99], "Hf174–H218": [3.18, 3.01, 2.68, 2.46, 2.35, 2.06, 2.01], "H218–H219": [0.75, 0.75, 0.74, 0.75, 1.07, 1.69, 1.97]}}}, "hydrogen's_vibrations_in_r²SCAN": {"moving_atoms_with_all_others_held": ["H218", "H219"], "harmonic_modes_per_cm": {"start": [513, 540, 626, 782, 997, 4202], "top": ["637i", 666, 1079, 1260, 1539, 1608], "end": [684, 726, 915, 1243, 1521, 3416], "H₂ in the gas": [4437]}, "zero_point_energy_to_add_eV": {"barrier": {"H": -0.094, "D": -0.066}, "top_over_H₂_in_the_gas": {"H": 0.11, "D": 0.08}, "reverse_barrier": {"H": -0.146, "D": -0.103}, "reaction_energy": {"H": 0.052, "D": 0.037}}}, "rates": {"about": "Estimates as (kT/h) exp(−barrier/kT), with any zero-point term above, and with no entropy or tunnelling. They are for atoms that already lie as at that end, so the supply of a reactant isn't in them. A barrier under 0.15 eV has none, nor has a path with no top between its ends, or an end that is held or that lies over a dip. The isotope ratio is from the harmonic partition functions of the modes above. An error of 0.1 eV is a factor of 18 at 125 °C, and of 6 at 400 °C.", "forward at 125 °C": {"log10_per_second": {"HSE06": 1.1, "HISS": -0.2, "r²SCAN": 1.1, "r²SCAN+rVV10": 1.5, "RPBE": 1.3}, "spread_in_decades": 1.7, "rate_over_that_with_D_for_every_moving_H": 3.1}, "forward at 400 °C": {"log10_per_second": {"HSE06": 6.1, "HISS": 5.4, "r²SCAN": 6.1, "r²SCAN+rVV10": 6.4, "RPBE": 6.3}, "spread_in_decades": 1.0, "rate_over_that_with_D_for_every_moving_H": 2.3}, "reverse at 125 °C": {"log10_per_second": {"HSE06": 10.5, "HISS": 9.6}, "spread_in_decades": 0.9, "rate_over_that_with_D_for_every_moving_H": 3.8}, "reverse at 400 °C": {"log10_per_second": {"HSE06": 11.7, "HISS": 11.2}, "spread_in_decades": 0.5, "rate_over_that_with_D_for_every_moving_H": 2.4}}, "electrons_in_HSE06": {"gap of GaAs, eV": 1.25, "start": {"iao_charges": {"H218": 0.03, "H219": 0.05, "O159": -0.83, "Hf162": 1.53}}, "top": {"iao_charges": {"H218": -0.28, "H219": 0.26, "O159": -0.8, "Hf162": 1.49}}, "end": {"iao_charges": {"H218": -0.31, "H219": 0.38, "O159": -0.79, "Hf162": 1.48}}}, "ends_in_HSE06": {"start": [{"atom": "H218", "bonds_angstrom": {"H219": 0.755}}, {"atom": "H219", "bonds_angstrom": {"H218": 0.755, "Hf141": 2.288}, "bond_angles_degrees": [81.5]}, {"atom": "O159", "bonds_angstrom": {"Hf191": 2.051, "Hf199": 2.126, "Hf162": 2.242}, "bond_angles_degrees": [98.7, 114.6, 143.0]}, {"atom": "Hf162", "bonds_angstrom": {"O97": 1.883, "O143": 1.946, "O183": 2.091, "O99": 2.173, "O159": 2.242}}], "end": [{"atom": "H218", "bonds_angstrom": {"Hf162": 1.99, "Hf174": 2.01}, "bond_angles_degrees": [110.5]}, {"atom": "H219", "bonds_angstrom": {"O159": 0.976}}, {"atom": "O159", "bonds_angstrom": {"H219": 0.976, "Hf191": 2.203, "Hf199": 2.374, "Hf162": 2.41}, "bond_angles_degrees": [84.9, 93.4, 98.4, 102.5, 107.9, 153.3]}, {"atom": "Hf162", "bonds_angstrom": {"O97": 1.894, "H218": 1.99, "O143": 2.007, "O99": 2.141, "O183": 2.152, "O159": 2.41}}]}, "near_atoms_in_HSE06_angstrom": {"start": {"H219": [0.22, -0.59, 1.21], "H218": [0.11, -1.24, 0.85], "O159": [1.01, 0.39, -0.95], "Hf162": [-0.68, -0.86, -1.75], "O183": [0.66, -2.23, -0.91], "O111": [-0.1, 1.91, 1.34], "Hf191": [1.44, 2.18, -0.06], "Hf199": [2.38, -1.18, -0.51], "O99": [-1.87, 0.9, -2.22], "O148": [1.05, -0.02, 3.04], "O150": [3.0, 0.64, 0.71], "O206": [-3.0, 0.84, 0.54], "O157": [-1.65, -0.72, 2.58], "O143": [-1.94, -1.51, -0.42], "Hf174": [-3.06, -1.17, 1.12], "Hf213": [-2.1, 2.05, 1.85], "O114": [2.65, -1.86, 1.47], "Hf141": [0.0, -1.94, 3.03], "O185": [-0.01, -3.37, 1.51], "O139": [0.47, 3.64, -1.04], "Hf168": [0.86, 2.06, 3.23], "O97": [-1.18, -2.1, -3.08], "Hf195": [3.0, -0.29, 2.74], "Hf160": [0.94, -4.1, -0.16], "As86": [2.0, -0.94, -3.8], "O201": [-3.18, -3.64, 1.15], "O116": [1.83, -2.84, 3.72], "Hf179": [-5.28, -1.5, -1.8], "Ga85": [-2.31, -2.63, -4.39]}, "top, those over 0.1 Å from the start": {"H219": [0.0, 0.0, 0.0], "H218": [-0.85, -0.52, 0.37], "O159": [0.84, 0.36, -0.73], "Hf162": [-0.95, -1.01, -1.68], "O183": [0.57, -2.2, -0.86], "O111": [-0.12, 2.04, 1.35], "O148": [0.98, -0.03, 2.89], "O143": [-2.66, -1.67, -0.89], "Hf174": [-3.02, -1.22, 1.05], "O97": [-1.1, -2.28, -3.08], "As86": [2.07, -0.93, -3.72], "Hf179": [-5.15, -1.54, -1.7]}, "end, those over 0.1 Å from the start": {"H219": [0.2, 0.18, 0.19], "H218": [-1.15, -1.21, 0.4], "O159": [0.65, 0.34, -0.66], "Hf162": [-1.09, -1.05, -1.59], "O111": [-0.12, 2.02, 1.35], "Hf191": [1.5, 2.27, -0.01], "Hf199": [2.4, -1.27, -0.62], "O148": [0.95, -0.04, 2.82], "O150": [2.92, 0.61, 0.54], "O206": [-2.89, 0.8, 0.53], "O143": [-2.96, -1.51, -1.04], "Hf174": [-3.05, -1.24, 1.04], "O114": [2.68, -1.9, 1.38], "O97": [-1.18, -2.38, -2.94], "Hf195": [2.9, -0.42, 2.79], "As86": [2.1, -0.92, -3.7], "O116": [1.87, -2.71, 3.67], "Hf179": [-5.07, -1.55, -1.67]}}, "run_times": ["r²SCAN relaxation in our DFT code (217 atoms): 143 s on 16 vCPUs (AMD EPYC).", "r²SCAN single point with a search for lower states in our DFT code, 4 runs (217 to 219 atoms): 208 to 381 s each on 32 vCPUs (AMD EPYC, Intel Xeon).", "sketches of the reaction's routes from a model of springs: 4 s on 2 vCPUs (AMD EPYC).", "searches for saddles and their ends with a learned potential, and not DFT (219 atoms): 22 s on one shared H100.", "r²SCAN single point in our DFT code, 2 runs (219 atoms): 101 to 126 s each on 16 vCPUs (AMD EPYC, Intel Xeon 6975P-C).", "r²SCAN relaxation of a reaction's end in our DFT code, 4 runs (219 atoms): 235 to 493 s each on 16 vCPUs (AMD EPYC 9755, Intel Xeon).", "r²SCAN elastic band in our DFT code (219 atoms): 774 s on 32 vCPUs (AMD EPYC).", "HSE06 relaxation in our DFT code (217 atoms): 416 s on 32 vCPUs (AMD EPYC).", "HSE06 single point with a search for lower states in our DFT code, 4 runs (217 to 219 atoms): 73 to 74 s each on one H100.", "HSE06 relaxation of a reaction's end in our DFT code, 2 runs (219 atoms): 549 to 681 s each on 32 vCPUs (AMD EPYC 9755, Intel Xeon).", "HSE06 elastic band in our DFT code (219 atoms): 157 s on one H100.", "HISS single point with a search for lower states in our DFT code, 3 runs (219 atoms): 92 to 118 s each on one H100.", "HISS single point with a search for lower states in our DFT code (217 atoms): 97 s on one H200.", "RPBE single point with a search for lower states in our DFT code, 4 runs (217 to 219 atoms): 116 to 167 s each on 32 vCPUs (AMD EPYC).", "r²SCAN+rVV10 single point with a search for lower states in our DFT code, 4 runs (217 to 219 atoms): 146 to 331 s each on 32 vCPUs (AMD EPYC, Intel Xeon).", "r²SCAN displacements of hydrogen in our DFT code, 3 runs (219 atoms): 656 to 2,262 s each on 16 vCPUs (AMD EPYC, Intel Xeon)."]}